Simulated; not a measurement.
{"formula": "NiPO4", "space_group": "P2_1/c", "property": "electric field gradients and quadrupole couplings", "method": {"name": "r²SCAN+U (U = 2.4 eV on Ni)", "program": "our DFT code", "known_error": "In our tests on 74 crystals, none a known magnet or with a U, 83 quadrupole couplings lay typically 10% from the measured ones, but small ones can be far off, and in four salts with nearly degenerate d orbitals Fe's Mössbauer splittings were mostly 1.6 to 3 times too large."}, "notes": ["The gradients are for atoms at rest. Vzz is the tensor's principal value of largest size. A coupling is the size of eQVzz/h, for the isotope's tabulated quadrupole moment Q (Stone, IAEA, INDC(NDS)-0833, 2021). A site's number counts its element's sites in the structure's order.", "The gradient at Ni is less sure than the known error says. In our repeats of gradients over 0.3 × 10²¹ V/m² that passed our other checks, our DFT code's and VASP's sizes differed by over a quarter at 17 of 48 sites of Ni and 12 of 44 of Ir, against 4% of all others.", "The gradients are those of the magnetic state, whose order, uneven filling of the orbitals or slight distortion can give a site a gradient or an asymmetry that the structure's symmetry forbids. Where it makes a site's atoms differ, the largest is given. An NQR line leaves out the hyperfine field of that order, which would split it.", "The remaining notes are on the crystal's structure and ground state.", "In our tests on oxides, the gap in r²SCAN with a U missed measured ones by 0.5 eV on average, and was about as often too wide as too narrow.", "r²SCAN+U can choose the wrong magnetic order, or give one to a crystal that really has none."], "caution": "Some of these results are doubtful; see the notes after them.", "structure": {"cell": {"a": 4.985, "b": 9.984, "c": 8.689, "beta": 122.1}, "sites": [["Ni", "4e", 0.1673, 0.1722, 0.4654], ["P", "4e", 0.1275, 0.6012, 0.8031], ["O", "4e", 0.1275, 0.6506, 0.9706], ["O", "4e", 0.092, 0.0523, 0.2866], ["O", "4e", 0.1451, 0.1592, 0.8761], ["O", "4e", 0.4438, 0.645, 0.8266]], "relaxed_in": "r²SCAN+U (U = 2.4 eV on Ni)", "starting_structure": "a calculated one from the Alexandria database"}, "values": {"sites": {"Ni": {"Vzz_1e21_V_per_m2": 2.31, "asymmetry": 0.95, "isotope": "61Ni", "quadrupole_coupling_size_MHz": 9.04, "highest_NQR_line_MHz": 5.16}, "P": {"Vzz_1e21_V_per_m2": -0.73, "asymmetry": 0.78}, "O1": {"Vzz_1e21_V_per_m2": 9.97, "asymmetry": 0.41, "Vzz_axis": "at 17° to its shortest bond (to P)", "isotope": "17O", "quadrupole_coupling_size_MHz": 6.17, "highest_NQR_line_MHz": 1.79}, "O2": {"Vzz_1e21_V_per_m2": 9.4, "asymmetry": 0.55, "Vzz_axis": "at 23° to its shortest bond (to P)", "isotope": "17O", "quadrupole_coupling_size_MHz": 5.82, "highest_NQR_line_MHz": 1.66}, "O3": {"Vzz_1e21_V_per_m2": 9.34, "asymmetry": 0.56, "Vzz_axis": "at 23° to its shortest bond (to P)", "isotope": "17O", "quadrupole_coupling_size_MHz": 5.78, "highest_NQR_line_MHz": 1.64}, "O4": {"Vzz_1e21_V_per_m2": 9.43, "asymmetry": 0.41, "Vzz_axis": "at 20° to its shortest bond (to P)", "isotope": "17O", "quadrupole_coupling_size_MHz": 5.84, "highest_NQR_line_MHz": 1.7}}}, "ground_state": {"method": "r²SCAN+U", "program": "our DFT code", "energy_above_hull_meV_per_atom": 207, "magnetic_order": "antiferromagnetic"}, "notes_on_the_results": {"notes": ["By Löwdin's projections, O1's p orbital along the axis of Vzz holds 1.56 electrons, and the two across it 1.78 each on average; O2's p orbital along the axis of Vzz holds 1.55 electrons, and the two across it 1.76 each on average; O4's p orbital along the axis of Vzz holds 1.56 electrons, and the two across it 1.77 each on average. These counts move charge from anions to cations, so they compare only between sites with like neighbours, and to about 0.03 electron. In our tests such counts followed large changes of a gradient, but not always those of about 10%.", "Where the asymmetry is near 1, Vzz's sign and axis say little.", "The remaining notes are on the crystal's structure and ground state.", "Another structure of this formula, one from the Materials Project in space group P2_1/m, lies 83 meV per atom below the crystal.", "The electrons with a U may settle in several states, and this is the lowest that a search found in this cell."]}, "run_times": {"this_property": ["Our DFT code, r²SCAN+U single point with electric field gradients (24 atoms, 108 k-points, spin-polarised): 1.7 min on 16 vCPUs (Intel Xeon).", "Our DFT code, r²SCAN+U single point (24 atoms, 108 k-points, spin-polarised): 56 s on 16 vCPUs (AMD EPYC).", "Together these used 42 vCPU-minutes."]}}